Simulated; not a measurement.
{"formula": "Ti2Ta2Co", "space_group": "I4/mmm", "property": "plasma frequency and Fermi velocity", "method": {"name": "r²SCAN", "program": "The DFT code and BoltzTraP2 26.3.1", "known_error": "In our tests on 28 metals, its plasma frequencies missed the measured ones by 13% in the median and were mostly too high, most of all in the magnets Fe and FeSn, at 1.7 and 2.6 times the measured."}, "notes": ["BoltzTraP2 interpolated the bands from 840 irreducible k-points. The sums over the Fermi surface are at 300 K, without spin–orbit coupling. The plasma frequency is Drude's, unscreened. All electrons are taken to have one mean free path λ, which isn't calculated. Correlations that make electrons heavier are left out.", "These are the figures of the magnetic order that is given, and can change much with that order.", "The remaining notes are on the crystal's structure and ground state.", "r²SCAN puts the magnetic metals Cr, Fe and Co too low in energy beside many of their compounds, so one that has been made can seem unstable, most of all where that element is among its competing phases.", "r²SCAN can give a metal moments that are too large, or that the real one lacks, and can choose the wrong order."], "structure": {"cell": {"a": 3.123, "c": 16.386}, "sites": [["Ti", "4e", 0, 0, 0.4109], ["Ta", "4e", 0, 0, 0.1961], ["Co", "2a", 0, 0, 0]], "relaxed_in": "r²SCAN", "starting_structure": "a guess, made by putting other elements into a known structure and scaling its cell"}, "values": {"plasma_frequency_eV": 4.87, "rms_fermi_velocity_1e5_m_per_s": 3.73, "resistivity_times_mean_free_path_1e-16_ohm_m2": 8.31, "lowest_plasma_frequency_eV": 2.0, "highest_plasma_frequency_eV": 5.8, "resistivity_times_mean_free_path_along_best_axis_1e-16_ohm_m2": 5.95, "resistivity_times_mean_free_path_along_worst_axis_1e-16_ohm_m2": 40.6}, "ground_state": {"method": "r²SCAN", "program": "dft", "energy_above_hull_meV_per_atom": 82, "magnetic_order": "antiferromagnetic"}, "notes_on_the_results": {"notes": ["The plasma frequency is 5.80 eV in the ab plane and 2.00 along c, with a root mean square of 4.87. On their own k-mesh, these sums have 1.04 states per eV and atom at the Fermi level.", "The resistivity times λ is 5.95 × 10⁻¹⁶ Ω m² in the ab plane and 40.6 along c, with a harmonic mean of 8.31."]}, "run_times": {"this_property": ["r²SCAN single point with band energies, 8 runs (10 atoms, 512 k-points, spin-polarised): from 13 s (bands at 63 k-points) to 35 s (bands at 320 k-points) on 16 vCPUs (AMD EPYC), summing to 3.6 min.", "BoltzTraP2, band interpolation and Boltzmann transport, 4 runs (10 atoms, 26 bands): from 7 s (63 irreducible k-points) to 17 s (840 irreducible k-points) on 4 vCPUs (AMD EPYC), summing to 39 s.", "Together these used 60 vCPU-minutes."]}}